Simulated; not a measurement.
{"formula": "Zr6Fe5Co", "space_group": "Immm", "property": "altermagnetism and spin splitting", "method": {"name": "r²SCAN", "program": "dft", "known_error": "Its classing of a given order agreed with a second analysis for all 137 antiferromagnets in our tests, so it is as sure as the calculated order and structure."}, "notes": ["The remaining notes are on the crystal's structure and ground state.", "r²SCAN puts the magnetic metals Cr, Fe and Co too low in energy beside many of their compounds, so one that has been made can seem unstable, most of all where that element is among its competing phases.", "r²SCAN can give a metal moments that are too large, or that the real one lacks, and can choose the wrong order."], "structure": {"cell": {"a": 4.534, "b": 6.293, "c": 13.611}, "sites": [["Zr", "4g", 0, 0.2481, 0], ["Zr", "8l", 0, 0.2509, 0.3325], ["Fe", "2b", 0, 0.5, 0.5], ["Fe", "4i", 0, 0, 0.1661], ["Fe", "4j", 0.5, 0, 0.3337], ["Co", "2c", 0.5, 0.5, 0]], "relaxed_in": "r²SCAN", "starting_structure": "a calculated one from the Alexandria database"}, "values": {"is_altermagnet": false, "largest_spin_moment_within_a_sphere_μB": 1.46}, "ground_state": {"method": "r²SCAN", "program": "dft", "energy_above_hull_meV_per_atom": 97, "magnetic_order": "antiferromagnetic"}, "notes_on_the_results": {"notes": ["In the calculated order, spins are opposed in all of the Co–Fe1 pairs at 3.15 Å and in all of the Fe2–Fe3 pairs at 3.15 Å. An element's sites are numbered as they come in the structure. The real crystal's pattern can be another.", "It isn't an altermagnet, since a translation takes one spin's atoms to the other's, which makes the two spins' bands the same at every k-point. None of the orders that were searched is one."]}}